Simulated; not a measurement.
{"film": "amorphous InGaZnO₄ of low density (5.24 g/cm³)", "defect": "one added Cl", "series": "Added Cl atoms in amorphous InGaZnO₄ of low density (5.24 g/cm³), from site to site", "method": "Plane-wave PAW DFT in our DFT code, at the one k-point (¼, ¼, ¼) and at the film's own fixed lattice. r²SCAN found the structures, with the middle of a smooth cutoff at 330 eV in the searches and then at 540 eV. HSE06, DD-PBE0 and HISS are single points at those structures, at 510 eV. DD-PBE0 has 1/ε∞ = 0.307 of exact exchange, by the film's calculated ε∞, and HISS is a double range-separated hybrid. An even number of electrons was relaxed without spin, and then tested for a lower magnetic state in r²SCAN, but not in the hybrids. \"HSE06, relaxed\" is no single point, but has each structure converged again in HSE06. At each charge DFT relaxed starting structures about the site. Where a first round of those gave a form of the wanted sort, with an even number of electrons, a learned potential proposed more. The lowest form of that sort was taken, which needn't be the lowest in the cell. Where hops were searched, it then settled, step by step, into any lower minimum that it reaches with its charge kept, either over less than 0.2 eV or, if that minimum is no hop away, by a way no higher than its lowest hop. The film wasn't annealed about it. Only the ion Cl⁻ was searched, between the film's atoms or in the place of an O that it pushes out. The first starts lay within about 3.5 Å of the chosen O, and were followed wherever they relaxed to. A formation energy has the Fermi level at the same method's conduction edge, counts Cl from ½Cl₂ at rest, and has Kumagai and Oba's correction for a charge's images. The edges are from a 2×2×2 mesh through Γ. Electrons that spread over more than a quarter of the atoms are the band's, and give no value. Atoms' charges and spins, lengths and harmonic wavenumbers are r²SCAN's, the last with all but the defect's own atoms held. A free energy adds the ideal gases, those atoms' modes and an O₂'s spin states, less the chosen O's three modes for each O of the film that those atoms include or replace, and no other change in the film's vibrations or edges. To see whether the glass itself had relaxed, each of r²SCAN's forms was undone and relaxed, which can miss a gain. A form one hop away wasn't, and may include one. It's the end of a hop that was recorded, and others may end lower. In, Ga and Zn count as bonded to O, F or N within 2.65, 2.35 and 2.5 Å, and to Cl within 0.35 more. Two anions are bonded within 2.1 Å, or 2.3 with Cl. A metal's count of O leaves out an added O₂. Its bond to O is broken or made if it passes that length by 0.15 Å on both sides. Coordinates are in Å from the middle of the defect's anions, or from the O that has most of a lone hole, as are a form's distances to the chosen site and to other forms. The film's change leaves out any atom that is added or taken out, with its bonds.", "film's_making": "The film is modelled by 8 cubic, periodic and stoichiometric cells of 168 atoms, with no surface and no hydrogen of their own. A learned potential cooled each from a melt, at 10 K/ps from 1,900 to 700 K, in a swollen box that it then released, which left it less dense, with wider voids. r²SCAN relaxed the cells to zero pressure, though a cube keeps a shear stress of about 1 GPa, and aged them: it put a vacancy (neutral, and +2) or a proton at each O, or a hydride beside each metal atom, relaxed, undid that and relaxed again, and kept any form that was over 0.04 eV lower with no O–O or metal–metal bond. A wider search can still find lower ones. A sputtered or ALD film isn't made so, and its structure may differ.", "known_errors": "At 30 sites of ten such defects in three compositions, r²SCAN's search was repeated with up to twice the starts and other random shakes. Of their 55 forms, 51 kept their energy within 0.05 eV. The other four differed by 0.3 to 0.5 eV (20 to 35% of r²SCAN's mean gap), two each way, so a search can miss a lower form. In cells four times as large, relaxed again in r²SCAN at the lower cutoff and with no new search, 55 formation energies moved by 0.13 eV, and 39 levels by 0.12 (root mean squares; both about 9% of that gap). Those of charged added O, of two holes and of two trapped electrons moved by up to 0.5. At the same structures, 16 r²SCAN levels differed in VASP by 0.04 eV, and 47 formation energies by 0.08 (root mean squares; 3 and 6% of that gap).", "lab_check": "No energy or level of this defect in an amorphous film was compared with a measurement, so those and their trends with composition are unchecked. In crystals, the enthalpies of making ZnCl₂, GaCl₃ and InCl₃ from their metals' oxides and Cl₂, with O₂ given off, were compared with measured ones, at 298 K and with r²SCAN's harmonic modes. HSE06's were 0.06 eV off for each Cl (a root mean square; 25% of these small enthalpies), within our bar of 0.2 eV, r²SCAN's 28%, DD-PBE0's 24% and HISS's 9%. HSE06's changes between metals were off by 12% of the measured changes, within our bar of 50%. None has dispersion, which would lower these open crystals, so errors may cancel there. HSE06's gap of amorphous InGaZnO₄ is 21% under measured ones, and DD-PBE0's and HISS's are 8 to 9% over.", "cell": {"atoms": "In24 Ga24 Zn24 O96", "side_Å": 13.43, "film's_density_g/cm³": 5.24}, "site": "cell 1, site 110, an O that was chosen at random, apart from its cell's others", "cell's_gap_eV": {"r²SCAN": 1.5, "HSE06": 2.66, "DD-PBE0": 3.92, "HISS": 3.55, "HSE06, relaxed": 2.73}, "calculated_static_permittivity_in_the_correction": 10.0, "charges": [{"charge": "−1", "starting_structures": "54", "it_is": "a chloride ion", "its_anions": [{"atom": "Cl", "its_metals_(and_how_many_O_each_has)": "Zn at 2.37 Å (3 O), Zn at 2.53 Å (3 O)", "Bader_charge_e": -0.68}], "from_the_chosen_site_Å": 3.27, "film's_change": {"furthest_move": "O by 1.48 Å", "move_over_0.5_Å": "6 O and 1 Ga", "bonds_broken": "1 In–O, 3 Ga–O and 1 Zn–O", "bonds_made": "2 In–O, 2 Ga–O and 1 Zn–O"}, "atoms_within_3.5_Å_xyz": "Cl 0.00 0.00 0.00; Zn 2.08 0.34 -1.09; Zn 0.77 2.23 0.92; In -2.24 -0.84 -1.88; O 2.49 1.89 0.12; O -0.49 2.68 -1.57; O -2.41 -2.06 -0.23; O 0.79 1.44 2.74; Zn -1.88 -2.34 1.57; O -0.91 -1.48 2.96; O 3.04 -1.28 -1.07", "its_own_atoms'_wavenumbers_cm⁻¹": [219, 146, 117], "formation_energy_eV": {"r²SCAN": -2.09, "HSE06": -1.99, "DD-PBE0": -2.57, "HISS": -2.5}, "of_which_the_images'_correction_in_r²SCAN_eV": 0.11, "to_add_for_a_free_energy_eV": {"against": "1 bar of Cl₂"}}], "notes": ["At charge −1, relaxing in HSE06 led to another structure, with a move of 0.6 Å, so that has no value."], "note_on_the_runs": "A run of rough relaxations has up to four, with the time of all and the steps of the longest.", "run_times": ["rough r²SCAN relaxations of a search, in our DFT code, 17 runs (168 to 169 atoms): 116 to 1,162 s each on 4 vCPUs (AMD EPYC, Intel Xeon).", "relaxations with a learned potential, and not DFT (169 atoms): 6 s on one shared H100.", "r²SCAN relaxation and single point, in our DFT code, 2 runs (168 to 169 atoms): 282 to 395 s each on 8 vCPUs (Intel Xeon).", "single points in HSE06, DD-PBE0, HISS, with the search for lower states, in our DFT code (169 atoms): 48 s on one H100.", "HSE06 relaxation and single point, in our DFT code, 2 runs (168 to 169 atoms): 22 to 28 s each on one H100.", "r²SCAN force constants by finite differences, in our DFT code, 2 runs (168 to 169 atoms): 244 to 507 s each on 8 vCPUs (AMD EPYC, Intel Xeon).", "the molecule Cl₂ in each method, with its modes, in our DFT code (2 atoms): 120 s on 8 vCPUs (AMD EPYC).", "rough r²SCAN relaxations of a search, in our DFT code (168 atoms): 51 s on 8 vCPUs (AMD EPYC).", "r²SCAN relaxation and single point, in our DFT code (168 atoms): 16 s on one H200.", "single points in HSE06, DD-PBE0, HISS, with the search for lower states, in our DFT code (168 atoms): 54 s on one H200.", "single points in r²SCAN, HSE06, DD-PBE0, HISS, with the search for lower states, in our DFT code (168 atoms): 133 s on one H200.", "single points in HSE06, with the search for lower states, in our DFT code (168 atoms): 43 s on one H200."]}